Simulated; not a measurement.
{"formula": "HfTaAl4", "space_group": "F-43m", "property": "relaxed structure and formation energy", "method": {"name": "r²SCAN", "program": "dft", "known_error": "On alloys and other crystals with few anions or none in our tests, it missed measured formation enthalpies by 0.05 eV per atom and volumes by 1.5% on average. Its competing phases and elements may have used any of our builds. Put on one zero, their energies agreed within 0.13 meV per atom in nine of ten, but about one magnetic run in fifty ended in another state."}, "notes": ["A learned potential took the relaxation's first steps, and DFT finished it. No distortion of lower symmetry was looked for, except any that an order of spins or orbitals brings, so the crystal may be unstable against one.", "The values with spin–orbit coupling rest on a further run, with no atom moved. All the others leave it out.", "The hull is built from a list of measured and predicted phases of these elements, in the same method. Most of those were relaxed by a learned potential and then loosely by DFT, which in a few left the potential's cell as it was.", "In our tests the cohesive energies of 22 transition metals missed by 0.4 eV per atom on average, and a compound carries its elements' errors in proportion.", "The states at the Fermi level are averaged over about 0.1 eV.", "The formation energy is relative to hcp Hf, bcc Ta and fcc Al.", "Our list of phases has no other structure of this formula, so none was compared."], "values": {"formation_energy_eV_per_atom": -0.376, "energy_above_hull_meV_per_atom": 58, "cohesive_energy_eV_per_atom": 5.16, "band_gap_eV": 0.0, "states_at_fermi_level_per_eV_per_atom": 0.35, "unenhanced_sommerfeld_coefficient_mJ_per_K2_per_mol_of_atoms": 0.83, "density_g_per_cm3": 7.94, "volume_Å3_per_atom": 16.29, "magnetic_order": "none", "formation_energy_with_spin_orbit_eV_per_atom": -0.375, "band_gap_with_spin_orbit_eV": 0.0, "states_at_fermi_level_with_spin_orbit_per_eV_per_atom": 0.37, "dimensions_of_bonding": 3, "is_polar": false, "nearest_neighbours_Å": {"Al–Al": 2.58, "Hf–Al": 3.03, "Ta–Al": 3.03}, "neighbours": {"Hf": "12 Al at 3.03 Å and 4 Ta at 3.17 Å", "Ta": "12 Al at 3.03 Å and 4 Hf at 3.17 Å", "Al": "6 Al (3 at 2.58 and 3 at 2.59 Å), 3 Hf at 3.03 Å and 3 Ta at 3.03 Å [icosahedron]"}, "lowest_mixture_of_other_formulas": [{"formula": "HfAl2", "space_group": "P6_3/mmc", "share_of_atoms": 0.5, "formation_energy_eV_per_atom": -0.512, "structure_is_from": "the Materials Project"}, {"formula": "TaAl3", "space_group": "I4/mmm", "share_of_atoms": 0.4, "formation_energy_eV_per_atom": -0.369, "structure_is_from": "the Materials Project"}, {"formula": "Ta2Al", "space_group": "P4_2/mnm", "share_of_atoms": 0.1, "formation_energy_eV_per_atom": -0.302, "structure_is_from": "the Materials Project"}], "energy_above_that_mixture_meV_per_atom": 58}, "structure": {"cell": {"a": 7.312}, "sites": [["Hf", "4a", 0, 0, 0], ["Ta", "4c", 0.25, 0.25, 0.25], ["Al", "16e", 0.6252, 0.6252, 0.6252]], "relaxed_in": "r²SCAN", "before_relaxation": {"source": "a calculated one from the Alexandria database", "space_group": "F-43m", "cell": {"a": 7.345}, "sites": [["Hf", "4a", 0, 0, 0], ["Ta", "4c", 0.25, 0.25, 0.25], ["Al", "16e", 0.6252, 0.6252, 0.6252]]}}, "notes_on_the_results": {"notes": ["No lower state came from starting with parallel or opposed spins."]}, "run_times": {"relaxation_and_ground_state": ["The learned potential PET-MAD, first guess at the structure, which DFT may not use (6 atoms): 13 s on 4 vCPUs (AMD EPYC).", "r²SCAN single point, 10 runs: from 3 s (6 atoms, 7×7×7 k-mesh, light settings) to 13 s (12 atoms, 256 k-points, spin-polarised, light settings) on 4 vCPUs, summing to 66 s.", "r²SCAN relaxation (6 atoms, 7×7×7 k-mesh, 5 steps): 6 s on 4 vCPUs (AMD EPYC).", "r²SCAN single point with band energies (6 atoms, 8×8×8 k-mesh, bands at 96 k-points): 12 s on 4 vCPUs (Intel Xeon).", "r²SCAN single point with density of states (6 atoms, 6×6×6 k-mesh, 12×12×12 k-mesh for the density of states): 8 s on 4 vCPUs (AMD EPYC).", "r²SCAN+SOC single point with density of states (6 atoms, 6×6×6 k-mesh, 12×12×12 k-mesh for the density of states): 11 s on 16 vCPUs (Intel Xeon).", "Together these used 9.9 vCPU-minutes."]}}